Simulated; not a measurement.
{"formula": "SrSnO3", "space_group": "P4/mbm", "property": "band gap under pressure", "method": {"name": "r²SCAN, from cells of slightly less and more volume with the shape and atoms relaxed, at 0 K", "program": "dft", "known_error": "In our tests of r²SCAN on nine mostly stiff crystals without moments, the gap's dE/d ln V was on average 1.0 eV from the measured one and its dE/dP 7 meV per GPa, though a soft crystal's error per GPa can be many times that."}, "notes": ["The slopes leave out spin–orbit coupling, which can change them.", "The remaining notes are on the crystal's structure and ground state.", "The gap of an oxide of Zn, Cd, In or tetravalent Sn in r²SCAN is often half the real one."], "structure": {"cell": {"a": 5.68, "c": 4.116}, "sites": [["Sr", "2c", 0, 0.5, 0.5], ["Sn", "2a", 0, 0, 0], ["O", "2b", 0, 0, 0.5], ["O", "4g", 0.2006, 0.7006, 0]], "relaxed_in": "r²SCAN", "starting_structure": "a calculated one from the Alexandria database"}, "values": {"gap_slope_with_pressure_meV_per_GPa": 72.9, "gap_slope_with_log_volume_eV": -11.8, "least_direct_gap_slope_with_log_volume_eV": -11.4, "hydrostatic_bulk_modulus_GPa": 162}, "ground_state": {"method": "r²SCAN", "program": "dft", "energy_above_hull_meV_per_atom": 13, "band_gap_eV": 2.41, "band_gap_with_spin_orbit_eV": 2.41, "magnetic_order": "none"}, "notes_on_the_results": {"notes": ["With 2% less and more volume (steps of 0.02 in ln V), and the shape and atoms relaxed, the pressure changes by +3.38 and −3.09 GPa, which is a bulk modulus of 162 GPa. Each 1% of volume changes a by 0.36% and c by 0.28%.", "The r²SCAN gap changes by +239 meV when squeezed and by −233 meV when stretched, so dE/d ln V is −11.79 eV and dE/dP is 72.9 meV per GPa.", "The least direct gap changes by +229 meV when squeezed and by −227 meV when stretched, so its dE/d ln V is −11.41 eV and its dE/dP is 70.5 meV per GPa.", "The remaining notes are on the crystal's structure and ground state.", "The crystal lies 13 meV per atom above another structure of this formula, a measured one (COD 9014162) in space group Pnma."]}, "run_times": {"this_property": ["r²SCAN relaxation in a fixed cell, 5 runs (10 atoms, 300 k-points): from 9 s (1 step) to 15 s (3 steps) on 4 vCPUs (AMD EPYC), summing to 61 s.", "r²SCAN single point with band energies, 3 runs (10 atoms, 72 k-points, bands at 58 k-points): 9 to 10 s each on 4 vCPUs (AMD EPYC), summing to 28 s.", "Together these used 5.9 vCPU-minutes."]}}